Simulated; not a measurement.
{"formula": "Y2Rh4SnGe3", "space_group": "P-4m2", "property": "Bader charges", "method": {"name": "r²SCAN, with Bader's analysis of the density", "program": "our DFT code", "known_error": "In our tests on over 100 crystals, our DFT code's and VASP's mean charges of an element differed by 0.01 e in the median, and by about 0.3 e at most, in perchlorates, where our DFT code's match a calculation with all the electrons."}, "notes": ["Sites are numbered by element in the order of the structure's list, and are given only where an element's atoms differ by 0.05 e or more.", "A Bader charge is not an oxidation state: in a salt it's usually smaller, and in an alloy it also counts how the atoms share the space.", "Our own script averages the atoms' charges, and gives any maximum of the density on a bond between two like atoms of a non-metal or metalloid to those atoms.", "Electrons between the atoms, as in an electride, count as an atom's unless the density has a maximum there.", "The values leave out spin–orbit coupling."], "structure": {"cell": {"a": 4.178, "c": 10.45}, "sites": [["Y", "2g", 0, 0.5, 0.2436], ["Rh", "1a", 0, 0, 0], ["Rh", "1b", 0.5, 0.5, 0], ["Rh", "2g", 0, 0.5, 0.6453], ["Sn", "1c", 0.5, 0.5, 0.5], ["Ge", "1d", 0, 0, 0.5], ["Ge", "2g", 0, 0.5, 0.8742]], "relaxed_in": "r²SCAN", "starting_structure": "a calculated one from the Alexandria database"}, "values": {"mean_charges_e": {"Y": 1.81, "Rh": -0.97, "Sn": 0.39, "Ge": -0.04}, "charges_of_unlike_sites_e": {"Rh1": -0.71, "Rh2": -0.71, "Rh3": -1.23, "Ge1": -0.09, "Ge2": -0.01}, "mean_basin_volumes_Å3": {"Y": 15.6, "Rh": 20.6, "Sn": 18.7, "Ge": 16.7}}, "ground_state": {"method": "r²SCAN", "program": "our DFT code", "energy_above_hull_meV_per_atom": 55, "magnetic_order": "none"}, "run_times": {"this_property": ["Our DFT code, r²SCAN single point with Bader charges (10 atoms, 486 k-points): 72 s on 4 vCPUs (Intel Xeon)."]}}